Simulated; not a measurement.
{"series": "Wet etching of Si(OH)₃–NHSiH₃, with 3 further water molecules", "what_changes": "the etchant", "about": "These values are gathered from the members' own records, and the series may have further members that aren't given here. A pair of members is compared in the methods that have both. The methods disagree on it if two put it in opposite orders, each by more than any stated margin, and it's otherwise too close to tell if one is within that margin. Signs are counted likewise. A percentage is null where the mean size is within the margin. Agreement between methods doesn't show that they're right.", "quantities": [{"quantity": "the free-energy barrier at 25 °C, in kJ/mol, as the largest rise from the separate reactants, their complex or an intermediate", "methods_and_checks": ["Each cluster is a free molecule, whose name gives the bond that breaks after a dash, or as atoms 1 and 2 of its SMILES, and one step's rate isn't a film's etch rate. The functionals' values are def2-TZVPD single points by PySCF 2.15.1, in SMD water unless another continuum is named, on B3LYP-D4's structures, which a learned potential proposed, and with B3LYP-D4's vibrations. Any CCSD(T) is Psi4 1.11's DLPNO, with MP2's correction to the basis limit and ωB97M-V's solvation. The separate reactants are the cluster alone, and the etchant with its waters, each at 1 mol/L but for water, which is pure. Every method's barrier is along the path whose top is the lowest found by ωB97M-V, though it may start from a minimum beside that path, and every method's highest free energy is on that same path, which needn't be the lowest by the other methods. These calculations missed their check against measurements. ωB97M-V's barriers are 13 kJ/mol (17%) off on average for molecules in water, and order 49 of 53 clearly different pairs rightly, but its differences are about as far off as the measured ones are large. Against films' etch rates it's 27 kJ/mol (30%) off for Si, Ge and their compounds, and 44 (54%) too low for metals' oxides. It orders only 24 of 35 clear pairs of films rightly, and wrongly makes nitride faster than silica in dilute HF, and Ge slower than Si in H₂O₂.", {"for": ["OH⁻", "H₃O⁺ (hydrolysis)", "water, helped by HF", "water, helped by F⁻", "water, helped by H₃PO₄", "water, helped by H₂PO₄⁻", "water, helped by H₂SO₄", "water, helped by NH₃", "water, helped by NH₄⁺", "water, helped by ethylenediamine", "OH⁻ with N(CH₃)₄⁺", "water, helped by acetic acid"], "about": "Water's own path also runs in such a bath, so a barrier above water's doesn't mean that this etchant slows the step."}, {"for": ["two HF", "HF with H₃O⁺", "F⁻ with NH₄⁺", "HF₂⁻ with NH₄⁺", "HF with HCl", "HF with acetic acid", "HF with H₃PO₄", "H₃PO₄ with H₃O⁺", "H₂SO₄", "water, helped by H₂SO₄", "HCl", "OH⁻ with N(CH₃)₄⁺"], "about": "The etchant's parts start together, and the cost of bringing them together from a dilute bath is left out."}], "members": [{"member": "water", "note": "Associative.", "ωB97M-V": 88.9, "PBE0-D3(BJ)": 83.7, "r²SCAN-D4": 73.3, "LC-ωPBE-D3(BJ)": 87.9, "CCSD(T)": 98.4, "ωB97M-V in C-PCM": 88.2}, {"member": "OH⁻", "note": "Associative.", "ωB97M-V": 56.9, "PBE0-D3(BJ)": 59.8, "r²SCAN-D4": 52.4, "LC-ωPBE-D3(BJ)": 55.4, "CCSD(T)": 60.0, "ωB97M-V in C-PCM": 58.8}, {"member": "H₃O⁺ (hydrolysis)", "note": "Associative.", "ωB97M-V": 42.5, "PBE0-D3(BJ)": 43.1, "r²SCAN-D4": 37.5, "LC-ωPBE-D3(BJ)": 47.5, "CCSD(T)": 48.2, "ωB97M-V in C-PCM": 43.0}, {"member": "HF", "note": "Associative.", "ωB97M-V": 46.3, "PBE0-D3(BJ)": 49.4, "r²SCAN-D4": 39.7, "LC-ωPBE-D3(BJ)": 49.3, "CCSD(T)": 53.7, "ωB97M-V in C-PCM": 48.4}, {"member": "F⁻", "note": "Associative.", "ωB97M-V": 64.8, "PBE0-D3(BJ)": 60.4, "r²SCAN-D4": 48.3, "LC-ωPBE-D3(BJ)": 68.7, "CCSD(T)": 68.8, "ωB97M-V in C-PCM": 61.1}, {"member": "HF₂⁻", "note": "Associative.", "ωB97M-V": 66.3, "PBE0-D3(BJ)": 60.8, "r²SCAN-D4": 45.4, "LC-ωPBE-D3(BJ)": 69.0, "CCSD(T)": 76.8, "ωB97M-V in C-PCM": 66.6}, {"member": "two HF", "note": "Associative. Its zero leaves out the coming together of HF and HF from a dilute bath, whose free energy is +4 kJ/mol by ωB97M-V at 1 mol/L, from three waters round each.", "ωB97M-V": 32.3, "PBE0-D3(BJ)": 38.1, "r²SCAN-D4": 28.4, "LC-ωPBE-D3(BJ)": 38.4, "ωB97M-V in C-PCM": 34.5}, {"member": "H₂F₃⁻", "note": "Associative.", "ωB97M-V": 50.9, "PBE0-D3(BJ)": 56.6, "r²SCAN-D4": 43.8, "LC-ωPBE-D3(BJ)": 58.0, "ωB97M-V in C-PCM": 59.5}, {"member": "HF with H₃O⁺", "note": "Associative. Its zero leaves out the coming together of HF and H₃O⁺ from a dilute bath, whose free energy is +21 kJ/mol by ωB97M-V at 1 mol/L, from three waters round each.", "ωB97M-V": 27.5, "PBE0-D3(BJ)": 31.7, "r²SCAN-D4": 27.3, "LC-ωPBE-D3(BJ)": 32.5, "CCSD(T)": 32.3, "ωB97M-V in C-PCM": 23.2}, {"member": "F⁻ with NH₄⁺", "note": "Associative. Its zero leaves out the coming together of F⁻ and NH₄⁺ from a dilute bath, whose free energy is −6 kJ/mol by ωB97M-V at 1 mol/L, from three waters round each.", "ωB97M-V": 50.4, "PBE0-D3(BJ)": 52.4, "r²SCAN-D4": 45.0, "LC-ωPBE-D3(BJ)": 56.6, "ωB97M-V in C-PCM": 45.1}, {"member": "HF₂⁻ with NH₄⁺", "note": "Associative. Its zero leaves out the coming together of HF₂⁻ and NH₄⁺ from a dilute bath, whose free energy is +11 kJ/mol by ωB97M-V at 1 mol/L, from three waters round each.", "ωB97M-V": 47.5, "PBE0-D3(BJ)": 52.5, "r²SCAN-D4": 47.1, "LC-ωPBE-D3(BJ)": 54.0}, {"member": "HF with HCl", "note": "Associative. Its zero leaves out the coming together of Cl⁻, H₃O⁺ and HF from a dilute bath, whose free energy is +45 kJ/mol by ωB97M-V at 1 mol/L, from three waters round each.", "ωB97M-V": 21.1, "PBE0-D3(BJ)": 27.1, "r²SCAN-D4": 21.7, "LC-ωPBE-D3(BJ)": 26.5, "ωB97M-V in C-PCM": 20.2}, {"member": "HF with acetic acid", "note": "Associative. Its zero leaves out the coming together of C₂H₄O₂ and HF from a dilute bath, whose free energy is +5 kJ/mol by ωB97M-V at 1 mol/L, from three waters round each.", "ωB97M-V": 36.2, "PBE0-D3(BJ)": 36.8, "r²SCAN-D4": 30.0, "LC-ωPBE-D3(BJ)": 36.3, "ωB97M-V in C-PCM": 37.7}, {"member": "HF with H₃PO₄", "note": "Associative. Its zero leaves out the coming together of HF and H₃PO₄ from a dilute bath, whose free energy is +3 kJ/mol by ωB97M-V at 1 mol/L, from three waters round each.", "ωB97M-V": 42.1, "PBE0-D3(BJ)": 43.1, "r²SCAN-D4": 34.6, "LC-ωPBE-D3(BJ)": 44.4, "ωB97M-V in C-PCM": 49.1}, {"member": "water, helped by HF", "note": "Associative. Its record lists a doubt.", "ωB97M-V": 49.4, "PBE0-D3(BJ)": 51.9, "r²SCAN-D4": 43.7, "LC-ωPBE-D3(BJ)": 52.6, "ωB97M-V in C-PCM": 49.5}, {"member": "water, helped by F⁻", "note": "Direct.", "ωB97M-V": 92.5, "PBE0-D3(BJ)": 91.6, "r²SCAN-D4": 82.5, "LC-ωPBE-D3(BJ)": 98.2, "ωB97M-V in C-PCM": 89.0}, {"member": "H₃PO₄", "note": "Associative.", "ωB97M-V": 42.7, "PBE0-D3(BJ)": 39.0, "r²SCAN-D4": 34.1, "LC-ωPBE-D3(BJ)": 43.8, "CCSD(T)": 49.6, "ωB97M-V in C-PCM": 39.8}, {"member": "H₂PO₄⁻", "note": "Associative.", "ωB97M-V": 60.9, "PBE0-D3(BJ)": 60.3, "r²SCAN-D4": 57.0, "LC-ωPBE-D3(BJ)": 58.0, "ωB97M-V in C-PCM": 63.4}, {"member": "H₃PO₄ with H₃O⁺", "note": "Associative. Its zero leaves out the coming together of H₃PO₄ and H₃O⁺ from a dilute bath, whose free energy is +10 kJ/mol by ωB97M-V at 1 mol/L, from three waters round each.", "ωB97M-V": 45.9, "PBE0-D3(BJ)": 40.6, "r²SCAN-D4": 39.7, "LC-ωPBE-D3(BJ)": 48.6, "ωB97M-V in C-PCM": 54.5}, {"member": "water, helped by H₃PO₄", "note": "Associative.", "ωB97M-V": 40.7, "PBE0-D3(BJ)": 40.6, "r²SCAN-D4": 35.1, "LC-ωPBE-D3(BJ)": 41.6, "ωB97M-V in C-PCM": 44.1}, {"member": "water, helped by H₂PO₄⁻", "note": "Associative.", "ωB97M-V": 55.3, "PBE0-D3(BJ)": 53.1, "r²SCAN-D4": 47.5, "LC-ωPBE-D3(BJ)": 53.7, "ωB97M-V in C-PCM": 55.5}, {"member": "H₂SO₄", "note": "Associative. Its zero leaves out the coming together of HSO₄⁻ and H₃O⁺ from a dilute bath, whose free energy is +21 kJ/mol by ωB97M-V at 1 mol/L, from three waters round each.", "ωB97M-V": 29.0, "PBE0-D3(BJ)": 29.0, "r²SCAN-D4": 25.9, "LC-ωPBE-D3(BJ)": 29.6, "ωB97M-V in C-PCM": 29.7}, {"member": "water, helped by H₂SO₄", "note": "Associative. Its zero leaves out the coming together of HSO₄⁻ and H₃O⁺ from a dilute bath, whose free energy is +13 kJ/mol by ωB97M-V at 1 mol/L, from three waters round each.", "ωB97M-V": 28.2, "PBE0-D3(BJ)": 27.2, "r²SCAN-D4": 20.5, "LC-ωPBE-D3(BJ)": 28.3, "ωB97M-V in C-PCM": 26.7}, {"member": "HCl", "note": "Associative. Its zero leaves out the coming together of Cl⁻ and H₃O⁺ from a dilute bath, whose free energy is +22 kJ/mol by ωB97M-V at 1 mol/L, from three waters round each.", "ωB97M-V": 44.0, "LC-ωPBE-D3(BJ)": 49.9, "CCSD(T)": 46.2}, {"member": "NH₃", "note": "Associative.", "ωB97M-V": 80.8, "PBE0-D3(BJ)": 89.7, "r²SCAN-D4": 82.4, "LC-ωPBE-D3(BJ)": 85.3, "CCSD(T)": 90.2, "ωB97M-V in C-PCM": 86.3}, {"member": "water, helped by NH₃", "note": "Associative.", "ωB97M-V": 59.1, "PBE0-D3(BJ)": 60.3, "r²SCAN-D4": 55.6, "LC-ωPBE-D3(BJ)": 61.7, "ωB97M-V in C-PCM": 68.6}, {"member": "water, helped by NH₄⁺", "note": "Associative.", "ωB97M-V": 79.6, "PBE0-D3(BJ)": 72.0, "r²SCAN-D4": 58.8, "LC-ωPBE-D3(BJ)": 79.5, "ωB97M-V in C-PCM": 81.9}, {"member": "water, helped by ethylenediamine", "note": "Associative.", "ωB97M-V": 68.1, "PBE0-D3(BJ)": 63.1, "r²SCAN-D4": 59.0, "LC-ωPBE-D3(BJ)": 62.8, "ωB97M-V in C-PCM": 67.1}, {"member": "OH⁻ with N(CH₃)₄⁺", "note": "Associative. Its zero leaves out the coming together of C₄H₁₂N⁺ and OH⁻ from a dilute bath, whose free energy is +6 kJ/mol by ωB97M-V at 1 mol/L, from three waters round each.", "ωB97M-V": 59.2, "PBE0-D3(BJ)": 62.2, "r²SCAN-D4": 55.5, "LC-ωPBE-D3(BJ)": 58.3, "ωB97M-V in C-PCM": 66.4}, {"member": "NH₂O⁻", "note": "Associative.", "ωB97M-V": 54.3, "PBE0-D3(BJ)": 58.7, "r²SCAN-D4": 50.2, "LC-ωPBE-D3(BJ)": 53.0, "ωB97M-V in C-PCM": 60.3}, {"member": "NH₂OH, by its O", "note": "Associative.", "ωB97M-V": 80.9, "PBE0-D3(BJ)": 76.3, "r²SCAN-D4": 68.7, "LC-ωPBE-D3(BJ)": 79.0, "ωB97M-V in C-PCM": 89.5}, {"member": "HO₂⁻, keeping its O–O bond", "note": "Associative.", "PBE0-D3(BJ)": 52.5, "r²SCAN-D4": 45.4, "LC-ωPBE-D3(BJ)": 54.5, "CCSD(T)": 55.4, "ωB97M-V in C-PCM": 55.4}, {"member": "H₂O₂, keeping its O–O bond", "note": "Associative.", "ωB97M-V": 90.4, "PBE0-D3(BJ)": 84.2, "r²SCAN-D4": 73.3, "LC-ωPBE-D3(BJ)": 89.3, "ωB97M-V in C-PCM": 94.4}, {"member": "acetic acid", "note": "Associative.", "ωB97M-V": 52.6, "PBE0-D3(BJ)": 46.3, "r²SCAN-D4": 42.2, "LC-ωPBE-D3(BJ)": 51.5, "ωB97M-V in C-PCM": 55.4}, {"member": "water, helped by acetic acid", "note": "Associative.", "ωB97M-V": 53.1, "PBE0-D3(BJ)": 51.7, "r²SCAN-D4": 45.0, "LC-ωPBE-D3(BJ)": 56.0, "ωB97M-V in C-PCM": 53.8}]}, {"quantity": "the path's highest free energy above the separate reactants at 25 °C, in kJ/mol", "methods_and_checks": ["Each cluster is a free molecule, whose name gives the bond that breaks after a dash, or as atoms 1 and 2 of its SMILES, and one step's rate isn't a film's etch rate. The functionals' values are def2-TZVPD single points by PySCF 2.15.1, in SMD water unless another continuum is named, on B3LYP-D4's structures, which a learned potential proposed, and with B3LYP-D4's vibrations. Any CCSD(T) is Psi4 1.11's DLPNO, with MP2's correction to the basis limit and ωB97M-V's solvation. The separate reactants are the cluster alone, and the etchant with its waters, each at 1 mol/L but for water, which is pure. Every method's barrier is along the path whose top is the lowest found by ωB97M-V, though it may start from a minimum beside that path, and every method's highest free energy is on that same path, which needn't be the lowest by the other methods. These calculations missed their check against measurements. ωB97M-V's barriers are 13 kJ/mol (17%) off on average for molecules in water, and order 49 of 53 clearly different pairs rightly, but its differences are about as far off as the measured ones are large. Against films' etch rates it's 27 kJ/mol (30%) off for Si, Ge and their compounds, and 44 (54%) too low for metals' oxides. It orders only 24 of 35 clear pairs of films rightly, and wrongly makes nitride faster than silica in dilute HF, and Ge slower than Si in H₂O₂.", {"for": ["OH⁻", "H₃O⁺ (hydrolysis)", "water, helped by HF", "water, helped by F⁻", "water, helped by H₃PO₄", "water, helped by H₂PO₄⁻", "water, helped by H₂SO₄", "water, helped by NH₃", "water, helped by NH₄⁺", "water, helped by ethylenediamine", "OH⁻ with N(CH₃)₄⁺", "water, helped by acetic acid"], "about": "Water's own path also runs in such a bath, so a barrier above water's doesn't mean that this etchant slows the step."}, {"for": ["two HF", "HF with H₃O⁺", "F⁻ with NH₄⁺", "HF₂⁻ with NH₄⁺", "HF with HCl", "HF with acetic acid", "HF with H₃PO₄", "H₃PO₄ with H₃O⁺", "H₂SO₄", "water, helped by H₂SO₄", "HCl", "OH⁻ with N(CH₃)₄⁺"], "about": "The etchant's parts start together, and the cost of bringing them together from a dilute bath is left out."}], "members": [{"member": "water", "ωB97M-V": 88.9, "PBE0-D3(BJ)": 83.7, "r²SCAN-D4": 73.3, "LC-ωPBE-D3(BJ)": 87.9, "CCSD(T)": 98.4, "ωB97M-V in C-PCM": 88.2}, {"member": "OH⁻", "ωB97M-V": 46.2, "PBE0-D3(BJ)": 45.8, "r²SCAN-D4": 35.6, "LC-ωPBE-D3(BJ)": 49.3, "CCSD(T)": 50.0, "ωB97M-V in C-PCM": 45.4}, {"member": "H₃O⁺ (hydrolysis)", "ωB97M-V": 42.5, "PBE0-D3(BJ)": 43.1, "r²SCAN-D4": 37.5, "LC-ωPBE-D3(BJ)": 47.5, "CCSD(T)": 48.2, "ωB97M-V in C-PCM": 43.0}, {"member": "HF", "ωB97M-V": 46.3, "PBE0-D3(BJ)": 49.4, "r²SCAN-D4": 39.7, "LC-ωPBE-D3(BJ)": 49.3, "CCSD(T)": 53.7, "ωB97M-V in C-PCM": 48.4}, {"member": "F⁻", "ωB97M-V": 64.8, "PBE0-D3(BJ)": 60.4, "r²SCAN-D4": 48.3, "LC-ωPBE-D3(BJ)": 68.7, "CCSD(T)": 68.8, "ωB97M-V in C-PCM": 61.1}, {"member": "HF₂⁻", "ωB97M-V": 66.3, "PBE0-D3(BJ)": 60.8, "r²SCAN-D4": 45.4, "LC-ωPBE-D3(BJ)": 69.0, "CCSD(T)": 76.8, "ωB97M-V in C-PCM": 66.6}, {"member": "two HF", "ωB97M-V": 32.3, "PBE0-D3(BJ)": 38.1, "r²SCAN-D4": 28.4, "LC-ωPBE-D3(BJ)": 38.4, "ωB97M-V in C-PCM": 34.5}, {"member": "H₂F₃⁻", "ωB97M-V": 50.9, "PBE0-D3(BJ)": 56.6, "r²SCAN-D4": 41.3, "LC-ωPBE-D3(BJ)": 58.0, "ωB97M-V in C-PCM": 59.5}, {"member": "HF with H₃O⁺", "ωB97M-V": 27.5, "PBE0-D3(BJ)": 31.7, "r²SCAN-D4": 27.3, "LC-ωPBE-D3(BJ)": 32.5, "CCSD(T)": 32.3, "ωB97M-V in C-PCM": 21.6}, {"member": "F⁻ with NH₄⁺", "ωB97M-V": 50.4, "PBE0-D3(BJ)": 52.4, "r²SCAN-D4": 45.0, "LC-ωPBE-D3(BJ)": 56.6, "ωB97M-V in C-PCM": 45.1}, {"member": "HF₂⁻ with NH₄⁺", "ωB97M-V": 47.5, "PBE0-D3(BJ)": 52.5, "r²SCAN-D4": 47.1, "LC-ωPBE-D3(BJ)": 54.0}, {"member": "HF with HCl", "ωB97M-V": 21.1, "PBE0-D3(BJ)": 26.4, "r²SCAN-D4": 21.7, "LC-ωPBE-D3(BJ)": 26.5, "ωB97M-V in C-PCM": 16.9}, {"member": "HF with acetic acid", "ωB97M-V": 36.2, "PBE0-D3(BJ)": 36.8, "r²SCAN-D4": 30.0, "LC-ωPBE-D3(BJ)": 36.3, "ωB97M-V in C-PCM": 37.7}, {"member": "HF with H₃PO₄", "ωB97M-V": 42.1, "PBE0-D3(BJ)": 43.1, "r²SCAN-D4": 34.6, "LC-ωPBE-D3(BJ)": 44.4, "ωB97M-V in C-PCM": 49.1}, {"member": "water, helped by HF", "ωB97M-V": 49.4, "PBE0-D3(BJ)": 51.9, "r²SCAN-D4": 43.7, "LC-ωPBE-D3(BJ)": 52.6, "ωB97M-V in C-PCM": 49.5}, {"member": "water, helped by F⁻", "ωB97M-V": 92.5, "PBE0-D3(BJ)": 91.6, "r²SCAN-D4": 82.5, "LC-ωPBE-D3(BJ)": 98.2, "ωB97M-V in C-PCM": 89.0}, {"member": "H₃PO₄", "ωB97M-V": 42.7, "PBE0-D3(BJ)": 39.0, "r²SCAN-D4": 34.1, "LC-ωPBE-D3(BJ)": 43.8, "CCSD(T)": 49.6, "ωB97M-V in C-PCM": 39.8}, {"member": "H₂PO₄⁻", "ωB97M-V": 60.9, "PBE0-D3(BJ)": 58.1, "r²SCAN-D4": 53.9, "LC-ωPBE-D3(BJ)": 58.0, "ωB97M-V in C-PCM": 59.7}, {"member": "H₃PO₄ with H₃O⁺", "ωB97M-V": 45.9, "PBE0-D3(BJ)": 40.6, "r²SCAN-D4": 39.7, "LC-ωPBE-D3(BJ)": 48.6, "ωB97M-V in C-PCM": 54.5}, {"member": "water, helped by H₃PO₄", "ωB97M-V": 40.7, "PBE0-D3(BJ)": 40.6, "r²SCAN-D4": 35.1, "LC-ωPBE-D3(BJ)": 41.6, "ωB97M-V in C-PCM": 44.1}, {"member": "water, helped by H₂PO₄⁻", "ωB97M-V": 55.3, "PBE0-D3(BJ)": 53.1, "r²SCAN-D4": 47.5, "LC-ωPBE-D3(BJ)": 53.7, "ωB97M-V in C-PCM": 55.5}, {"member": "H₂SO₄", "ωB97M-V": 29.0, "PBE0-D3(BJ)": 28.8, "r²SCAN-D4": 25.9, "LC-ωPBE-D3(BJ)": 29.6, "ωB97M-V in C-PCM": 23.0}, {"member": "water, helped by H₂SO₄", "ωB97M-V": 28.2, "PBE0-D3(BJ)": 27.2, "r²SCAN-D4": 20.5, "LC-ωPBE-D3(BJ)": 28.3, "ωB97M-V in C-PCM": 22.2}, {"member": "HCl", "ωB97M-V": 40.9, "LC-ωPBE-D3(BJ)": 45.0, "CCSD(T)": 39.9}, {"member": "NH₃", "ωB97M-V": 80.8, "PBE0-D3(BJ)": 89.7, "r²SCAN-D4": 82.4, "LC-ωPBE-D3(BJ)": 85.3, "CCSD(T)": 90.2, "ωB97M-V in C-PCM": 86.3}, {"member": "water, helped by NH₃", "ωB97M-V": 59.1, "PBE0-D3(BJ)": 60.3, "r²SCAN-D4": 55.6, "LC-ωPBE-D3(BJ)": 61.7, "ωB97M-V in C-PCM": 68.6}, {"member": "water, helped by NH₄⁺", "ωB97M-V": 79.6, "PBE0-D3(BJ)": 72.0, "r²SCAN-D4": 58.8, "LC-ωPBE-D3(BJ)": 79.5, "ωB97M-V in C-PCM": 81.9}, {"member": "water, helped by ethylenediamine", "ωB97M-V": 68.1, "PBE0-D3(BJ)": 58.9, "r²SCAN-D4": 51.2, "LC-ωPBE-D3(BJ)": 62.8, "ωB97M-V in C-PCM": 67.1}, {"member": "OH⁻ with N(CH₃)₄⁺", "ωB97M-V": 39.1, "PBE0-D3(BJ)": 39.0, "r²SCAN-D4": 30.2, "LC-ωPBE-D3(BJ)": 41.7, "ωB97M-V in C-PCM": 33.2}, {"member": "NH₂O⁻", "ωB97M-V": 44.4, "PBE0-D3(BJ)": 43.9, "r²SCAN-D4": 34.1, "LC-ωPBE-D3(BJ)": 47.1, "ωB97M-V in C-PCM": 42.5}, {"member": "NH₂OH, by its O", "ωB97M-V": 80.9, "PBE0-D3(BJ)": 76.3, "r²SCAN-D4": 68.7, "LC-ωPBE-D3(BJ)": 79.0, "ωB97M-V in C-PCM": 89.5}, {"member": "HO₂⁻, keeping its O–O bond", "PBE0-D3(BJ)": 47.2, "r²SCAN-D4": 38.2, "LC-ωPBE-D3(BJ)": 54.5, "CCSD(T)": 55.4, "ωB97M-V in C-PCM": 50.7}, {"member": "H₂O₂, keeping its O–O bond", "ωB97M-V": 90.4, "PBE0-D3(BJ)": 84.2, "r²SCAN-D4": 73.3, "LC-ωPBE-D3(BJ)": 89.3, "ωB97M-V in C-PCM": 94.4}, {"member": "acetic acid", "ωB97M-V": 52.6, "PBE0-D3(BJ)": 46.3, "r²SCAN-D4": 42.2, "LC-ωPBE-D3(BJ)": 51.5, "ωB97M-V in C-PCM": 55.4}, {"member": "water, helped by acetic acid", "ωB97M-V": 53.1, "PBE0-D3(BJ)": 51.7, "r²SCAN-D4": 45.0, "LC-ωPBE-D3(BJ)": 56.0, "ωB97M-V in C-PCM": 53.8}]}, {"quantity": "the free energy of the whole reaction with the neutral reagent, between separate molecules with no explicit water at 25 °C, in kJ/mol", "methods_and_checks": ["Each cluster is a free molecule, whose name gives the bond that breaks after a dash, or as atoms 1 and 2 of its SMILES, and one step's rate isn't a film's etch rate. The functionals' values are def2-TZVPD single points by PySCF 2.15.1, in SMD water unless another continuum is named, on B3LYP-D4's structures, which a learned potential proposed, and with B3LYP-D4's vibrations. Any CCSD(T) is Psi4 1.11's DLPNO, with MP2's correction to the basis limit and ωB97M-V's solvation. The separate reactants are the cluster alone, and the etchant with its waters, each at 1 mol/L but for water, which is pure.", "Against eight measured equilibria, ωB97M-V's net reactions are 28 kJ/mol (109%) too favourable for the four in which HF replaces a borate's OH, and 6 (47%) off on average for the rest.", {"for": ["HF"], "about": "Against the NBS tables (Wagman et al., J. Phys. Chem. Ref. Data 11, Suppl. 2, 1982), ωB97M-V in SMD hydrates a lone HF 14 kJ/mol (43%) too weakly, and a water 4 kJ/mol (16%) too strongly, which by itself makes the side with HF too high."}], "members": [{"member": "water", "ωB97M-V": -37.4, "PBE0-D3(BJ)": -35.2, "r²SCAN-D4": -40.4, "LC-ωPBE-D3(BJ)": -33.6, "CCSD(T)": -36.3, "ωB97M-V in C-PCM": -41.5}, {"member": "HF", "ωB97M-V": -71.6, "PBE0-D3(BJ)": -68.0, "r²SCAN-D4": -76.7, "LC-ωPBE-D3(BJ)": -66.6, "CCSD(T)": -71.5, "ωB97M-V in C-PCM": -73.3}, {"member": "H₃PO₄", "ωB97M-V": -30.0, "PBE0-D3(BJ)": -28.2, "r²SCAN-D4": -32.0, "LC-ωPBE-D3(BJ)": -28.0, "CCSD(T)": -30.6, "ωB97M-V in C-PCM": -35.9}, {"member": "H₂SO₄", "ωB97M-V": -23.0, "PBE0-D3(BJ)": -20.9, "r²SCAN-D4": -25.3, "LC-ωPBE-D3(BJ)": -20.6, "CCSD(T)": -23.3, "ωB97M-V in C-PCM": -27.2}, {"member": "HCl", "ωB97M-V": -27.7, "PBE0-D3(BJ)": -30.5, "r²SCAN-D4": -31.1, "LC-ωPBE-D3(BJ)": -25.6, "CCSD(T)": -26.1, "ωB97M-V in C-PCM": -26.3}, {"member": "NH₃", "ωB97M-V": 6.9, "PBE0-D3(BJ)": 7.0, "r²SCAN-D4": 6.8, "LC-ωPBE-D3(BJ)": 7.6, "CCSD(T)": 8.5, "ωB97M-V in C-PCM": 8.5}, {"member": "NH₂OH, by its O", "ωB97M-V": -23.4, "PBE0-D3(BJ)": -19.6, "r²SCAN-D4": -26.5, "LC-ωPBE-D3(BJ)": -17.9, "CCSD(T)": -23.5, "ωB97M-V in C-PCM": -24.6}, {"member": "H₂O₂, keeping its O–O bond", "ωB97M-V": -13.7, "PBE0-D3(BJ)": -10.0, "r²SCAN-D4": -18.6, "LC-ωPBE-D3(BJ)": -7.4, "CCSD(T)": -13.6, "ωB97M-V in C-PCM": -18.7}, {"member": "acetic acid", "ωB97M-V": -14.1, "PBE0-D3(BJ)": -10.3, "r²SCAN-D4": -15.8, "LC-ωPBE-D3(BJ)": -9.5, "CCSD(T)": -13.8, "ωB97M-V in C-PCM": -18.3}], "agreement": {"margin": 4.0, "all methods": {"on_each_member's_sign": {"agree": 9, "disagree": 0}, "on_each_pair's_order": {"agree": 31, "disagree": 0, "too_close_to_tell": 5}}, "PBE0-D3(BJ) against ωB97M-V": {"on_each_member's_sign": {"agree": 9, "disagree": 0}, "on_each_pair's_order": {"agree": 33, "disagree": 0, "too_close_to_tell": 3}, "mean_difference": 2.03, "mean_absolute_difference_as_percent_of_the_mean_size": 9.6, "mean_absolute_difference_in_changes_between_members_as_percent_of_their_mean_size": 10.2}, "r²SCAN-D4 against ωB97M-V": {"on_each_member's_sign": {"agree": 9, "disagree": 0}, "on_each_pair's_order": {"agree": 33, "disagree": 0, "too_close_to_tell": 3}, "mean_difference": -2.84, "mean_absolute_difference_as_percent_of_the_mean_size": 10.3, "mean_absolute_difference_in_changes_between_members_as_percent_of_their_mean_size": 7.9}, "LC-ωPBE-D3(BJ) against ωB97M-V": {"on_each_member's_sign": {"agree": 9, "disagree": 0}, "on_each_pair's_order": {"agree": 33, "disagree": 0, "too_close_to_tell": 3}, "mean_difference": 3.6, "mean_absolute_difference_as_percent_of_the_mean_size": 13.1, "mean_absolute_difference_in_changes_between_members_as_percent_of_their_mean_size": 9.7}, "CCSD(T) against ωB97M-V": {"on_each_member's_sign": {"agree": 9, "disagree": 0}, "on_each_pair's_order": {"agree": 31, "disagree": 0, "too_close_to_tell": 5}, "mean_difference": 0.422, "mean_absolute_difference_as_percent_of_the_mean_size": 2.3, "mean_absolute_difference_in_changes_between_members_as_percent_of_their_mean_size": 4.1}, "ωB97M-V in C-PCM against ωB97M-V": {"on_each_member's_sign": {"agree": 9, "disagree": 0}, "on_each_pair's_order": {"agree": 31, "disagree": 0, "too_close_to_tell": 5}, "mean_difference": -2.59, "mean_absolute_difference_as_percent_of_the_mean_size": 11.8, "mean_absolute_difference_in_changes_between_members_as_percent_of_their_mean_size": 13.7}}}]}